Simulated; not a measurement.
{"formula": "Mg2V2O7", "space_group": "P-1", "property": "effective masses", "method": {"name": "r²SCAN without spin–orbit coupling or phonons, as the bare bands' conductivity masses, averaged over each edge's carriers at 300 K", "program": "The DFT code and BoltzTraP2 26.3.1"}, "notes": ["A carrier's mass is the harmonic mean over directions.", "The distance to the next band is the least at one k-point, among the states within 0.1 eV of the edge.", "A density-of-states mass gives the effective density of states at 300 K, and can lie under the conductivity mass where a band isn't parabolic.", "Coordinates of k are in the reciprocal axes of the conventional cell.", "The remaining notes are on the crystal's structure and ground state.", "A real form can lie above another if it is made at high pressure or temperature. DFT can also misrank two forms, as r²SCAN puts rutile above anatase, and hcp Co above bcc.", "In our tests on thirteen oxides of pentavalent V, the gap in r²SCAN was from 13% narrower than the measured one to 30% wider, and more often wider."], "caution": "Some of these results are doubtful; see the notes after them.", "structure": {"cell": {"a": 4.93, "b": 5.406, "c": 10.592, "alpha": 101.01, "beta": 102.39, "gamma": 98.56}, "sites": [["Mg", "2i", 0.012, 0.2896, 0.084], ["Mg", "2i", 0.074, 0.2869, 0.5832], ["V", "2i", 0.3575, 0.2906, 0.8634], ["V", "2i", 0.4621, 0.1523, 0.3598], ["O", "2i", 0.1323, 0.4598, 0.7862], ["O", "2i", 0.1925, 0.0783, 0.9329], ["O", "2i", 0.2094, 0.0543, 0.4378], ["O", "2i", 0.2642, 0.6148, 0.5402], ["O", "2i", 0.2929, 0.5812, 0.0448], ["O", "2i", 0.3172, 0.2636, 0.2344], ["O", "2i", 0.3982, 0.1195, 0.7095]], "relaxed_in": "r²SCAN", "starting_structure": "a measured one from the Crystallography Open Database"}, "values": {"electron_mass_mₑ": 12, "electron_masses_by_direction_mₑ": {"at 20° from the normal to the ac plane": 7.6, "at 25° from c": 15, "at 38° from the normal to the bc plane": 18}, "electron_density_of_states_mass_mₑ": 10, "effective_density_of_conduction_states_at_300_K_per_cm3": 8.5e+20, "conduction_bottom_at": "zone-boundary point k = (0, 0, 0.5)", "distance_to_the_next_conduction_band_eV": 0.01, "hole_mass_mₑ": 8.0, "hole_masses_by_direction_mₑ": {"at 16° from a": 6.2, "at 30° from the normal to the ab plane": 7.3, "at 13° from the normal to the ac plane": 13}, "hole_density_of_states_mass_mₑ": 7.6, "effective_density_of_valence_states_at_300_K_per_cm3": 5.3e+20, "valence_top_at": "Γ", "distance_to_the_next_valence_band_eV": 0.01}, "ground_state": {"method": "r²SCAN", "program": "dft", "energy_above_hull_meV_per_atom": 9, "magnetic_order": "none"}, "notes_on_the_results": {"notes": ["The remaining notes are on the crystal's structure and ground state.", "The crystal lies 9 meV per atom above another structure of this formula, a measured one (COD 9009746) in space group P2_1/c."], "on_the_method": {"known_error": "We have no test on bands as narrow as its electrons' and holes', whose masses depend strongly on the functional, and whose real carriers often hop as small polarons."}}, "run_times": {"this_property": ["r²SCAN single point with band energies, 4 runs (22 atoms, 40 k-points): from 13 s (bands at 114 k-points) to 38 s (bands at 320 k-points) on 16 vCPUs, summing to 1.8 min.", "r²SCAN single point with band energies (22 atoms, 40 k-points, bands at 1 k-point): 17 s on 4 vCPUs (AMD EPYC).", "BoltzTraP2, band interpolation and Boltzmann transport (22 atoms, 10 bands, 382 irreducible k-points): 6 s on 4 vCPUs (AMD EPYC).", "Together these used 31 vCPU-minutes."]}}